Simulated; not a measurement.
{"material": "amorphous In₅₆Sn₂₄Zn₂₀ oxide", "nominal_atomic_percent": {"In": 22.22, "O": 60.32, "Sn": 9.52, "Zn": 7.94}, "how_its_cells_were_made": "The learned potential PET-MAD-S 1.6 cooled 6 melts of about 99 atoms (starting temperature 3500 to 3900 K) at 76 to 240 K/ps, with its pressure corrected to DFT's, to 45% of their starting temperature, and then to 300 K in a few ps. VASP, in r²SCAN+rVV10 without spin, then relaxed each glass's atoms and volume at 0 K. Springs kept the hot anions from pairing. So fast a quench leaves more disorder than a real glass has, and the composition may really crystallise or unmix.", "cell": "Number 6 of 6. One cell's values scatter about the glass's.", "atoms_in_the_cell": {"In": 22, "O": 60, "Sn": 10, "Zn": 7}, "structure": {"method": "A learned potential's quench, last relaxed in r²SCAN+rVV10 by our DFT code.", "cubic_cell_side_angstrom": 10.892, "positions_angstrom": {"In": [[1.81, 6.92, 1.41], [4.59, 8.24, 3.33], [9.04, 5.64, 0.94], [8.53, 3.67, 8.52], [6.55, 3.19, 0.91], [10.65, 6.73, 4.06], [2.8, 10.0, 8.28], [9.31, 8.73, 1.31], [3.71, 7.12, 9.45], [5.94, 6.07, 6.67], [9.64, 0.68, 2.71], [5.79, 0.86, 8.41], [9.33, 3.04, 4.59], [6.59, 0.52, 2.88], [7.47, 8.38, 9.26], [0.76, 4.59, 10.15], [4.29, 9.68, 0.45], [2.21, 7.57, 6.2], [3.57, 1.52, 2.74], [0.99, 9.92, 0.26], [7.65, 8.32, 4.14], [3.39, 5.02, 4.4]], "O": [[2.34, 5.23, 2.65], [7.74, 4.51, 2.06], [8.01, 1.42, 1.26], [4.63, 10.59, 7.1], [5.33, 1.76, 1.7], [4.89, 4.49, 2.68], [1.39, 0.33, 9.59], [3.69, 8.16, 7.57], [0.87, 2.91, 6.72], [9.46, 4.72, 10.03], [0.11, 10.08, 2.24], [7.25, 1.48, 6.87], [2.3, 2.86, 1.35], [2.02, 0.67, 7.09], [10.2, 2.7, 2.48], [0.21, 7.89, 0.28], [2.69, 8.88, 10.16], [2.63, 5.72, 10.71], [0.2, 5.17, 1.25], [3.93, 7.08, 4.91], [10.67, 1.26, 4.67], [10.56, 6.87, 6.09], [6.05, 5.0, 10.69], [8.16, 1.16, 4.15], [1.1, 8.57, 7.98], [1.34, 7.73, 3.25], [2.67, 0.25, 1.1], [10.81, 4.62, 4.31], [7.36, 3.66, 4.61], [7.16, 10.49, 9.42], [5.0, 10.13, 2.37], [9.4, 3.98, 6.64], [6.99, 2.45, 9.74], [1.04, 9.19, 5.51], [6.67, 7.78, 7.48], [8.88, 9.34, 5.49], [9.15, 7.11, 2.73], [4.82, 2.6, 7.61], [4.45, 5.63, 8.21], [4.18, 3.18, 10.47], [2.05, 5.5, 5.94], [2.71, 0.18, 4.21], [5.78, 9.31, 4.81], [6.26, 7.07, 2.62], [7.23, 6.44, 5.0], [4.18, 0.36, 9.74], [9.66, 2.01, 9.22], [5.18, 1.59, 4.5], [5.47, 8.13, 10.27], [9.36, 8.25, 8.46], [1.5, 2.83, 9.42], [2.36, 2.91, 4.07], [5.13, 4.57, 5.41], [8.07, 7.4, 0.18], [8.06, 9.8, 2.63], [9.71, 10.34, 10.86], [10.08, 0.11, 7.29], [3.66, 7.87, 1.54], [6.79, 4.37, 7.65], [0.66, 5.72, 8.44]], "Sn": [[1.59, 1.53, 5.36], [10.34, 8.98, 6.83], [2.79, 1.7, 10.52], [8.43, 0.85, 10.29], [0.43, 1.47, 8.18], [6.05, 2.8, 5.92], [0.95, 3.77, 2.63], [0.28, 4.92, 6.61], [6.55, 5.22, 3.55], [5.28, 4.03, 9.02]], "Zn": [[6.13, 6.81, 0.69], [8.59, 0.36, 5.94], [1.28, 9.64, 3.7], [4.48, 10.85, 5.21], [0.05, 7.44, 9.23], [5.36, 8.85, 6.7], [3.69, 4.51, 1.1]]}}, "density": {"method": "The volume that VASP's r²SCAN+rVV10 gave after the learned potential's quench.", "known_error": "It was 4% from the measured density (root mean square) in 45 oxide glasses and dense films.", "g_per_cm3": 6.59}, "thermal_conductivity": {"method": "Calculated by the harmonic theory of Allen and Feldman, in r²SCAN+rVV10 without spin, by our plane-wave PAW DFT code. That relaxed the cell's atoms again at its volume, to 0.003 eV/Å, and found its force constants by perturbation theory, at 500 eV and Γ. They were interpolated to 4×4×4 wavevectors, with the long-ranged forces of the Born charges. A mode's diffusivity sums its couplings to the others by the heat flux, and we gave that sum's delta function a Gaussian's standard deviation of 0.99 meV, which is four spacings of the lower half of the modes. The modes have Bose–Einstein statistics, and the structure is frozen at every temperature. Anharmonicity, the long free paths of sound waves, any electrons' heat and a film's interfaces are left out.", "known_error": "It usually reads low, and it failed its check on films. For about 55 bulk oxide glasses at room temperature, it gave a median 0.8 of the measured value, and 0.65 to 1.1 for eight in ten. About a quarter of those were measured as diffusivities, which we multiplied by our own heat capacities. For 19 oxide and nitride films the median was 0.8 too, but that range was 0.5 to 1.6, and it predicted the changes between one laboratory's films no better than assuming none. In–Zn and In–Ga–Zn oxides read 0.45 to 0.75, and no oxide of Hf or Zr could be checked. Other temperatures are nearly unchecked, and the cold values can be much lower still, as Si₃N₄'s was at 100 K.", "at_300_k_w_per_m_k": 0.821, "along_x_y_and_z_at_300_k_w_per_m_k": [0.765, 0.873, 0.824], "by_temperature_w_per_m_k": {"100 K": 0.469, "150 K": 0.613, "200 K": 0.71, "250 K": 0.775, "300 K": 0.821, "400 K": 0.875, "500 K": 0.904, "600 K": 0.922}}, "dielectric_response": {"method": "Perturbation theory in r²SCAN+rVV10 by our DFT code, on a shifted 2×2×2 mesh, with the ions' part from the harmonic modes at Γ. One soft mode can dominate that part in a cell.", "known_error": "These weren't themselves checked against measurements. In 356 oxide cells both constants were a median 2% above those of a method in VASP, whose static constant erred by about 25% against measured oxides. That one was 1.6 to 1.8 times too high for five of nine films with much La or Zr, and only 0.4 to 0.6 of the four highest measured constants, those of Nb₂O₅, SrTa₂O₆, LaLuO₃ and a bismuth borate.", "electronic_dielectric_constant": 4.4, "static_dielectric_constant": 17.8, "mean_born_charges_e": {"In": 3.29, "O": -2.12, "Sn": 3.99, "Zn": 2.15}}, "notes_on_the_results": {"remarks": ["1 of the 6 melts showed Bragg peaks at first, and ended amorphous only when cooled again, faster."]}, "run_times": ["r²SCAN+rVV10 relaxation, perturbation theory with a field and Allen–Feldman sums in our DFT code (99 atoms): 720 s on 16 vCPUs (AMD EPYC)."]}